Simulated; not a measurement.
{"formula": "FePt4", "space_group": "I4/m", "property": "phonon-limited electrical resistivity", "method": {"name": "Harmonic phonons and their coupling to each spin's electrons by linear response in PBEsol, without spin–orbit coupling, and then the Boltzmann equation with the spins held in the ground state's order, whose result our own script scales to the converged plasma energies", "program": "dft", "known_error": "It leaves out magnons and disorder of the spins, and in our tests it gave 0.24 to 0.79 times the measured resistivities of seven magnets that are ordered at 300 K, and Fe's current a polarisation of 21%, against 77% measured in a film (arXiv:2412.20531)."}, "notes": ["Its metals are perfectly ordered here, and a real alloy of them may not be. The resistivity is the ordered model's. Scattering by disorder is left out, and can far outweigh the phonons', so the disordered alloy's may be many times higher.", "The mesh of phonons stands for a supercell 12 Å wide.", "The resistivity that is given without an axis is the inverse of the conductivity's mean over directions, any mean free path is a mean too, and each plasma energy a root mean square.", "Magnons and disorder of the spins are left out. They add to the resistivity and mix the two spins' currents, the more so the nearer the ordering temperature is, which isn't calculated here. Spin–orbit coupling, which mixes the spins, is left out too, and may matter with Pt.", "A magnet's phonons are interpolated plainly, with no correction from the mesh for the Fermi surface, which can put λ a fifth or more off.", "These numbers are for spins that are held in order, which can itself make directions differ. If the real crystal orders only below 300 K, or not at all, then at 300 K its current isn't polarised, and any disordered moments may scatter more than the phonons do.", "It's in PBEsol since we don't run r²SCAN's linear response on magnets.", "The remaining notes are on the crystal's structure and ground state.", "r²SCAN puts the magnetic metals Cr, Fe and Co too low in energy beside many of their compounds, so one that has been made can seem unstable, most of all where that element is among its competing phases.", "r²SCAN can give a metal moments that are too large, or that the real one lacks, and can choose the wrong order."], "caution": "Some of these results are doubtful; see the notes after them.", "values": {"resistivity_300K_microohm_cm": 34, "resistivity_by_axis_300K_microohm_cm": {"a": 34, "c": 36}, "current_weighted_mean_free_path_300K_nm": 4.6, "currents_spin_polarisation_towards_the_majority_percent": 13, "largest_size_of_that_polarisation_along_any_direction_percent": 19, "carriers_by_spin": {"majority": {"plasma_energy_eV": 2.5, "states_at_fermi_level_per_eV_per_atom": 0.58, "electron_phonon_coupling_lambda": 0.32, "transport_electron_phonon_coupling": 0.36}, "minority": {"plasma_energy_eV": 3.0, "states_at_fermi_level_per_eV_per_atom": 0.78, "electron_phonon_coupling_lambda": 0.64, "transport_electron_phonon_coupling": 0.67}}}, "measured": ["Measured on FePt4 (alloy, Fm-3m): resistivity 107 μΩ cm (295 K, dc four-probe)."], "structure": {"cell": {"a": 6.153, "c": 3.921}, "sites": [["Fe", "2a", 0, 0, 0], ["Pt", "8h", 0.2019, 0.3957, 0]], "relaxed_in": "r²SCAN", "starting_structure": "a calculated one from the Alexandria database"}, "ground_state": {"method": "r²SCAN", "program": "dft", "energy_above_hull_meV_per_atom": 65, "magnetic_order": "ferromagnetic"}, "notes_on_the_results": {"notes": ["The values aren't for the structure given, but for the one to which it relaxes again in PBEsol, where its volume is 2.6% smaller. The moments within its atoms' spheres are 23% below the ground state's, and its net moment is 3.77 μB per formula unit, against the ground state's 4.80.", "The current is shared between the spins by Ziman's formula, as if only phonons scattered, and no collision flipped a spin. Its polarisation is then +13% in the mean over directions, and runs from 0% to +19% with the direction.", "Any mean free path isn't scaled to the converged plasma energies, and its convergence wasn't checked. With an eighth of the points on the mesh for the Fermi surface, the resistivity differs by up to 3%. For a spin that carries much of the current, the density of states on the mesh for the Fermi surface is 4% below the converged one, so λ is probably about as much too low. The phonons' own mesh wasn't refined. The phonons were calculated directly at none of the wavevectors that would double the primitive cell, so an instability there could be missed."]}, "run_times": {"this_property": ["PBEsol single point, 2 runs (5 atoms, spin-polarised): 5 s (160 k-points) and 15 s (1,215 k-points) on 4 vCPUs (AMD EPYC).", "PBEsol relaxation (5 atoms, 500 k-points, spin-polarised, 6 steps): 15 s on 4 vCPUs (AMD EPYC).", "PBEsol DFPT electron–phonon coupling with its ground state and Boltzmann resistivity (5 atoms, 9×9×9 k-mesh, 3×3×3 q-mesh, 22×22×22 fine k- and q-mesh, spin-polarised): 39 min on 60 vCPUs (Intel Xeon).", "Together these used 39 vCPU-hours."]}}